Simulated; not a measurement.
{"formula": "Rb2CdZnP2", "space_group": "P-6m2", "property": "band gap", "method": {"name": "HSE06, without phonons or spin–orbit coupling, but for the values that name the coupling", "program": "dft", "known_error": "In our tests on 27 semiconductors to which it gave under 1 eV, HSE06 missed the measured gap by 0.2 eV on average."}, "values": {"band_gap_eV": 0.91, "gap_type": "direct", "valence_top_at": "Γ", "conduction_bottom_at": "Γ", "least_direct_gap_eV": 0.91, "band_gap_with_spin_orbit_eV": 0.89}, "structure": {"cell": {"a": 4.254, "c": 10.621}, "sites": [["Rb", "2g", 0, 0, 0.2523], ["Cd", "1c", "1/3", "2/3", 0], ["Zn", "1f", "2/3", "1/3", 0.5], ["P", "1d", "1/3", "2/3", 0.5], ["P", "1e", "2/3", "1/3", 0]], "relaxed_in": "r²SCAN+rVV10", "starting_structure": "a calculated one from the Open Quantum Materials Database"}, "ground_state": {"method": "r²SCAN+rVV10", "program": "dft", "energy_above_hull_meV_per_atom": 41, "band_gap_eV": 0.5, "magnetic_order": "none"}, "notes_on_the_results": {"notes": ["The gap with spin–orbit coupling is HSE06's, less the 0.02 eV that the coupling takes from the gap in r²SCAN on this structure."]}, "run_times": {"this_property": ["HSE06 single point with band energies (6 atoms, 147 k-points, bands at 2 k-points): 32 s on 16 vCPUs (Intel Xeon).", "r²SCAN single point, 2 runs (6 atoms): 8 s (81 k-points) and 17 s (324 k-points) on 4 vCPUs (Intel Xeon).", "r²SCAN single point with band energies, 2 runs (6 atoms, 192 k-points): 12 s (bands at 3 k-points) and 30 s (bands at 87 k-points) on 4 vCPUs (Intel Xeon).", "r²SCAN+SOC single point with band energies (6 atoms, 147 k-points, with a search for the band edges over many further k-points): 17 s on 16 vCPUs (Intel Xeon).", "Together these used 18 vCPU-minutes.", "Of these, the runs added for a study of the band edges with spin–orbit coupling (methods run: r²SCAN, r²SCAN+SOC) used 9.0 vCPU-minutes.", "A calculation may also rest on runs that weren't added for it."]}}